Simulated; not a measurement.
{"formula": "ZnIn2Se4", "space_group": "P-42m", "property": "large polarons", "method": {"name": "r²SCAN+rVV10, by Fröhlich's model and Feynman's solution of it, from the band masses, the Born charges and the vibrations at Γ, with the response to a field in r²SCAN", "program": "dft", "known_error": "In our tests on six simple semiconductors and halides, the electrons' coupling lay within 20% of the value that follows from measurements in five (listed by Devreese, arXiv:cond-mat/0004497) and was half of it in CuCl (whose measured phonon we took from memory), and holes, edges of d or f bands and compounds of Pb, Bi or Po weren't tested."}, "notes": ["Spin–orbit coupling is left out. Where an edge is made of the levels of In or Se, other than s levels, it can change that carrier's mass severalfold, and the other values change with the mass.", "Masses are in electron masses, at the polar phonons' energy from each band edge, and α is the Fröhlich coupling. The model leaves out short-range forces, which can trap a carrier whatever its α.", "The remaining notes are on the crystal's structure and ground state.", "The gap in r²SCAN+rVV10 is typically 20 to 30% too narrow, by our tests."], "caution": "Some of these results are doubtful; see the notes after them.", "structure": {"cell": {"a": 5.76, "c": 5.657}, "sites": [["Zn", "1a", 0, 0, 0], ["In", "2f", 0.5, 0, 0.5], ["Se", "4n", 0.2632, 0.2632, 0.2155]], "relaxed_in": "r²SCAN+rVV10", "starting_structure": "a calculated one from the Alexandria database"}, "values": {"electron_frohlich_coupling": 0.461, "electron_polaron_binding_meV": 11, "electron_polaron_mass_m_e": 0.16, "hole_frohlich_coupling": 0.989, "hole_polaron_binding_meV": 24, "hole_polaron_mass_m_e": 0.83, "mean_longitudinal_polar_phonon_meV": 24}, "ground_state": {"method": "r²SCAN+rVV10", "program": "dft", "energy_above_hull_meV_per_atom": 0, "magnetic_order": "none"}, "notes_on_the_results": {"notes": ["ε∞ is 6.90 and ε₀ is 10.5, and 1/ε∞ − 1/ε₀, as a mean over directions, is 0.0497. The longitudinal polar modes that screen most lie between 11 and 30 meV.", "Electrons, at Γ: the conductivity mass is 0.15, and α uses ⟨√m⟩² = 0.15. Summed over the polar modes, α is 0.46, and with a mean phonon of 24 meV the length √(ħ/2mω) is 33.0 Å. The polaron is bound by 11.1 meV, and its mass is 0.16.", "Holes, at Γ: the conductivity mass is 0.68, and α uses ⟨√m⟩² = 0.67, over 2 bands. Summed over the polar modes, α is 0.99, and with a mean phonon of 24 meV the length √(ħ/2mω) is 15.4 Å. The polaron is bound by 24.0 meV, and its mass is 0.83. With the band's anisotropy, the coupling is taken to add to the polaron's mass as α = 1.09 would in a round band. By direction and band, the masses run from about 0.13 to 4.7 or more, so one mass stands for them only roughly.", "With so narrow a calculated gap, ε∞ and a light band's mass can be far off, and the polarons' values with them."]}, "run_times": {"this_property": ["r²SCAN+rVV10 finite-difference Γ-point phonons with their ground state (7 atoms, 128 k-points): 38 s on 16 vCPUs (AMD EPYC).", "r²SCAN DFPT permittivity and Born charges with their ground state (7 atoms, 128 k-points, 432-point k-mesh for the density and further k-points of its own for the field's response): 43 s on 16 vCPUs (AMD EPYC).", "r²SCAN+rVV10 single point with band energies (7 atoms, 48 k-points, bands at 49 k-points): 13 s on 4 vCPUs (AMD EPYC).", "Together these used 22 vCPU-minutes."]}}